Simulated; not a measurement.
{"title": "H(g) + H* → H₂(g), at a surface Si atom on H-covered 4H-SiC(11-20)", "sort": "abstraction by a radical", "process": "epitaxy on 4H-SiC from the vapour, or its doping, pretreatment or contamination", "equation": "H(g) + H* → H₂(g)", "surface": "H-covered 4H-SiC(11-20): the unreconstructed a-plane. Each dangling bond bears H. The site is a surface Si atom. In the equation, * marks a group on the surface.", "molecules": ["atomic hydrogen"], "series": [{"series": "abstraction by a radical, as the face changes (reaction: H(g) + H* → H₂(g); crystal: 4H-SiC; cover of the other sites: H)", "what_changes": "the face", "here": "(11-20), at a surface Si atom"}, {"series": "abstraction by a radical, as the reaction changes (crystal: 4H-SiC; face: (11-20); cover of the other sites: H; at a surface Si atom)", "what_changes": "the reaction", "here": "H(g) + H* → H₂(g)"}], "method": {"slab": "The slab has 5 atomic layers, and was built at the bulk's r²SCAN+rVV10 lattice constants. Its lowest layer is held, as is the underside's ending of H. The top's reconstruction and cover were chosen, and weren't tested against others. For this record DFT relaxed all but the 32 held atoms of the slab's 112 (Si₄₀C₄₀H₃₂), in a periodic cell of 10.65 by 10.07 Å at 90° (1.07 nm²) that is 22.5 Å high.", "dft": "Plane-wave PAW DFT in our DFT code, with a cutoff of 510 eV (around which the plane waves fade out), a 2×2 mesh of k-points shifted from Γ by 0.5 and 0.5 of a step, Gaussian smearing of 0.02 eV and a dipole correction. Each gas is one molecule in a box, at the same cutoff. Structures were converged on r²SCAN+rVV10's own forces, to 0.03 eV/Å unless a doubt says otherwise, by our optimiser, in which a learned potential only chooses the next point. Each energy is then a single point with a search for lower electronic states, magnetic ones included. The values in HSE06-D3(BJ), rev-vdW-DF2, RPBE and ωB97M-V are such single points on r²SCAN+rVV10's structures, and not those methods' own minima or saddles. RPBE has no dispersion term, so can put a state that dispersion binds, as it does a large adsorbed molecule, far too high. The values on a finer k-mesh are single points on the same structures. VASP 6.6.1 repeated r²SCAN+rVV10's single points, with its own PAW datasets and a cutoff of 600 eV.", "search": "Paths were searched with the potential PET-MAD (PET-MAD-S 1.6, learned from r²SCAN without spin), with D3(BJ) added. From 1 choice of reacting atoms it relaxed 80 poses with the bonds half made, tried to climb from 1 of them to saddles, and drove the bonds from 10 other starts, and found 10 paths, repeats included. One of the lowest paths was then tried in DFT. A lower path, or another reaction altogether, may exist. Any barrier between the gas and the path's start wasn't searched for in DFT.", "clusters": "A value “on a cluster” is the slab's in ωB97M-V, plus the named method's less ωB97M-V's on C3H11Si, which is cut from each structure around the reacting atoms, with H on its 7 cut bonds. A gas is its own cluster. Those runs are our DFT code's, all-electron and scalar-relativistic, with the functionals in x2c-TZVPPall with added diffuse functions, and with no counterpoise correction. CCSD(T) is on restricted Hartree–Fock orbitals, with a frozen core and frozen natural orbitals, in x2c-TZVPPall, and MP2 adds the step to x2c-QZVPPall with diffuse functions, without extrapolating. Whatever the cluster leaves out, such as most of a molecule's binding by dispersion, stays the hybrid's. As a test of the cut, the change from r²SCAN+rVV10 to ωB97M-V in the reaction energy differs by 0.03 eV between cluster and slab, or 3% of that value.", "zero_point_terms": "They are harmonic, from the vibrations of 8 atoms at and around the reacting bonds, with all the others held. Each is for r²SCAN+rVV10's own states, and needn't suit a method whose value is between others.", "warnings": "The optimiser's points go through the program's interface for dynamics, which can warn of a trajectory's energy whenever the search jumps to an unrelated structure. A real change of electronic state at a given structure shows against its single point, and is then listed as a doubt."}, "known_errors": ["This sort of step missed our check against measurements. Against 3 measured activation energies for an H atom to take hydrogen from silicon or diamond, with zero-point terms added and the lowest of our mechanisms for each, r²SCAN+rVV10 was off by 0.15 eV on average (131% of their mean size), and too low in each. Most of that error is diamond's, as silicon has almost no barrier.", "In 94 random steps of this kind, a second search with two to four times the tries found a path more than 0.1 eV lower, or one with no barrier, in 6, where barriers averaged 1.0 eV. Six slower ones hadn't ended, and neither search can find a mechanism that wasn't among its routes.", "On our structures, mostly of non-metals, VASP's single points repeated 133 of r²SCAN+rVV10's barriers to 0.008 eV on average (1% of their mean size), and 159 reaction energies to 0.012 eV (1%). A finer k-mesh moved such values by under 0.01 eV on average (under 1%), and by 0.17 eV at most.", "Energies are electronic ones, extrapolated to no smearing, with no zero-point, thermal or entropy terms and no spin–orbit coupling. They hold for this slab and coverage, and the slab's size wasn't varied for this case."], "reacting_bonds": {"site_and_mechanism": "the radical bonds to the H atom", "bonds_to_form": ["H113–H111"], "bonds_to_break": ["Si9–H111"]}, "outcome": "No barrier was found along this path. DFT followed it downhill to the reacted state. It starts 0.05 eV below the reactants apart, with the gas's nearest atom 2.4 Å from one of the surface's. The path's largest rise is from the path's end to the products apart.", "values": [{"quantity": "barrier from the path's start to its end", "definition": "No saddle was found, in r²SCAN+rVV10. The other methods didn't test that.", "eV": {"r²SCAN+rVV10": 0.0}}, {"quantity": "largest rise", "definition": "Each method's own largest rise from one state to a later one, between the reactants and the products, among the states that it calculated. In r²SCAN+rVV10 it's from the path's end to the products apart.", "eV": {"r²SCAN+rVV10": 0.05, "CCSD(T) on a cluster": 0.08, "HSE06-D3(BJ)": 0.08, "rev-vdW-DF2": 0.07, "RPBE": 0.0, "ωB97M-V": 0.07, "r²SCAN+rVV10 on a finer k-mesh": 0.05, "r²SCAN+rVV10 in VASP": 0.06}, "agreement": "The slab's 4 methods with dispersion span 0.03 eV.", "zero_point_term_to_add_eV": {"r²SCAN+rVV10": -0.06}}, {"quantity": "reaction energy", "definition": "The energy of the products apart less that of the reactants apart. It's negative where the step releases energy. The surface after was relaxed from this path's end, and may not be in its lowest form.", "eV": {"r²SCAN+rVV10": -0.76, "CCSD(T) on a cluster": -0.62, "HSE06-D3(BJ)": -0.59, "rev-vdW-DF2": -0.88, "RPBE": -0.88, "ωB97M-V": -0.53, "r²SCAN+rVV10 on a finer k-mesh": -0.76, "r²SCAN+rVV10 in VASP": -0.75}, "agreement": "The slab's 4 methods with dispersion agree on the sign, and span 0.35 eV, or 46% of r²SCAN+rVV10's value. RPBE, without dispersion, has the same sign as r²SCAN+rVV10.", "zero_point_term_to_add_eV": {"r²SCAN+rVV10": 0.03}}, {"quantity": "reaction energy before anything leaves", "definition": "The energy of the path's end less that of the reactants apart.", "eV": {"r²SCAN+rVV10": -0.82, "CCSD(T) on a cluster": -0.69, "HSE06-D3(BJ)": -0.67, "rev-vdW-DF2": -0.95, "RPBE": -0.86, "ωB97M-V": -0.6, "r²SCAN+rVV10 on a finer k-mesh": -0.82, "r²SCAN+rVV10 in VASP": -0.81}, "agreement": "The slab's 4 methods with dispersion agree on the sign, and span 0.35 eV, or 43% of r²SCAN+rVV10's value. RPBE, without dispersion, has the same sign as r²SCAN+rVV10.", "zero_point_term_to_add_eV": {"r²SCAN+rVV10": 0.09}}, {"quantity": "desorption energy of what leaves", "definition": "The energy of the products apart less that of the path's end. It includes the surface's relaxation afterwards, and no barrier to it was searched for.", "eV": {"r²SCAN+rVV10": 0.05, "CCSD(T) on a cluster": 0.08, "HSE06-D3(BJ)": 0.08, "rev-vdW-DF2": 0.07, "RPBE": -0.02, "ωB97M-V": 0.07, "r²SCAN+rVV10 on a finer k-mesh": 0.05, "r²SCAN+rVV10 in VASP": 0.06}, "agreement": "The slab's 4 methods with dispersion agree on the sign, and span 0.03 eV.", "zero_point_term_to_add_eV": {"r²SCAN+rVV10": -0.06}}], "states": {"about": "All of these are r²SCAN+rVV10's, unless a key names another method. An atom's number is its place in the cell, and a bonded neighbour is any atom within about 1.3 times the sum of the covalent radii, which at a saddle can be a mere contact. Energies count from the surface before the step, with any arriving gas far away. Stiff vibrations are the harmonic ones above 1300 cm⁻¹, of the atoms around the reacting bonds alone. Atoms' moments are Hirshfeld's. A slab's gap and edges are those of the whole thin slab at its k-points, surface states and underside included, so they aren't the material's own. Those points omit Γ, so they can overstate even the slab's gap, and serve only to compare states. Where a molecule has no bound empty level, its LUMO is a state of its box. The dipole is the whole cell's, and is positive where its positive end is on top.", "in_order": [{"state": "the surface before the step", "is": "a minimum", "lengths_Å": {"Si9–H111": 1.49}, "stiff_vibrations_per_cm": [2159, 3021, 3039], "bonded_neighbours_Å": {"Si9": "H111 1.49, C8 1.87, C11 1.87, C23 1.88", "H111": "Si9 1.49"}, "bader_charges_e": {"Si9": 2.88, "H111": -0.71}, "gap_eV": {"r²SCAN+rVV10": 3.95, "HSE06-D3(BJ)": 4.53}, "band_edges_from_the_vacuum_eV": {"r²SCAN+rVV10": {"highest_filled": -5.6, "lowest_empty": -1.65}, "HSE06-D3(BJ)": {"highest_filled": -5.99, "lowest_empty": -1.46}}, "dipole_e_Å": 0.0}, {"state": "the arriving gas", "is": "an atom of H", "bonded_neighbours_Å": {"H113": "none"}, "bader_charges_e": {"H113": 0.0}, "moments_muB": {"molecule": 1.0, "H113": 1.0}}, {"state": "the path's start", "is": "no minimum, but the point from which DFT's free relaxation began, as the potential's search placed it", "energy_eV": -0.05, "lengths_Å": {"H113–H111": 2.39, "Si9–H111": 1.5}}, {"state": "the path's end", "is": "a minimum", "energy_eV": -0.82, "lengths_Å": {"H113–H111": 0.75, "Si9–H111": 3.49}, "stiff_vibrations_per_cm": [3028, 3033, 4358], "bonded_neighbours_Å": {"Si9": "C8 1.87, C11 1.88, C23 1.88", "H111": "H113 0.75", "H113": "H111 0.75"}, "bader_charges_e": {"Si9": 2.15, "H111": 0.0, "H113": -0.01}, "moments_muB": {"cell": 1.0, "Si9": 0.58}, "gap_eV": {"r²SCAN+rVV10": 1.89, "HSE06-D3(BJ)": 2.32}, "dipole_e_Å": -0.01}, {"state": "the surface after the step", "is": "a minimum", "stiff_vibrations_per_cm": [3028, 3033], "bonded_neighbours_Å": {"Si9": "C8 1.87, C11 1.88, C23 1.88"}, "bader_charges_e": {"Si9": 2.15}, "moments_muB": {"cell": 1.0, "Si9": 0.6}, "gap_eV": {"r²SCAN+rVV10": 1.9, "HSE06-D3(BJ)": 2.34}, "band_edges_from_the_vacuum_eV": {"r²SCAN+rVV10": {"highest_filled": -4.56, "lowest_empty": -2.66}, "HSE06-D3(BJ)": {"highest_filled": -4.85, "lowest_empty": -2.51}}, "dipole_e_Å": -0.01}, {"state": "the leaving gas", "is": "a molecule of H₂", "lengths_Å": {"H113–H111": 0.74}, "stiff_vibrations_per_cm": [4435], "bonded_neighbours_Å": {"H111": "H113 0.74", "H113": "H111 0.74"}, "bader_charges_e": {"H111": 0.0, "H113": 0.0}, "homo_lumo_gap_eV": {"r²SCAN+rVV10": 10.91, "HSE06-D3(BJ)": 11.49}}]}, "structures": {"about": "Positions in Å of the reacting groups and the atoms that hold them, with the vacuum along +z. The slab is periodic in its plane, so two bonded atoms may be printed a cell apart. The minima and saddles are r²SCAN+rVV10's.", "the path's start": "C8 6.19 4.39 13.31; Si9 4.45 5.05 13.34; C11 4.46 6.93 13.32; C23 3.55 4.41 11.82; H111 3.77 4.59 14.59; H113 3.81 4.73 16.97", "the path's end": "C8 6.19 4.38 13.32; Si9 4.44 5.05 13.33; C11 4.45 6.93 13.32; C23 3.55 4.40 11.81; H111 2.77 3.92 16.17; H113 2.21 3.62 16.57"}, "run_times": ["relaxations with the learned potential PET-MAD and D3(BJ) (112 atoms): 26 s on 8 vCPUs (AMD EPYC).", "search for the step's paths with the learned potential PET-MAD and D3(BJ) (113 atoms): 429 s on 16 vCPUs (AMD EPYC).", "r²SCAN+rVV10 relaxation in our DFT code, with the learned potential PET-MAD choosing the steps, 2 runs (111 to 112 atoms): 69 to 203 s each on 16 vCPUs (AMD EPYC 9755).", "r²SCAN+rVV10 single point in our DFT code, with a search for lower electronic states, 5 runs (111 to 113 atoms): 86 to 128 s each on 16 vCPUs (AMD EPYC, Intel Xeon 6975P-C).", "r²SCAN+rVV10 relaxation of a molecule in our DFT code, with the learned potential PET-MAD choosing the steps, 2 runs (1 to 2 atoms): 19 to 35 s each on 8 vCPUs (AMD EPYC, AMD EPYC 9755).", "r²SCAN+rVV10 single point of a molecule in our DFT code, with a search for lower electronic states, 4 runs (1 to 2 atoms): 32 to 41 s each on 8 vCPUs (AMD EPYC, AMD EPYC 9755, Intel Xeon).", "r²SCAN+rVV10 search for saddles and their ends in our DFT code, with the learned potential PET-MAD choosing the steps (113 atoms): 371 s on 16 vCPUs (AMD EPYC).", "rev-vdW-DF2 single point of a molecule in our DFT code, with a search for lower electronic states, 2 runs (1 to 2 atoms): 10 to 18 s each on 8 vCPUs (AMD EPYC, AMD EPYC 9755).", "RPBE single point of a molecule in our DFT code, with a search for lower electronic states, 2 runs (1 to 2 atoms): 7 to 14 s each on 8 vCPUs (AMD EPYC, Intel Xeon).", "HSE06-D3(BJ) single point of a molecule in our DFT code, with a search for lower electronic states, 2 runs (1 to 2 atoms): 8 to 15 s each on 8 vCPUs (AMD EPYC, AMD EPYC 9755).", "ωB97M-V single point of a molecule in our DFT code, with a search for lower electronic states, 2 runs (1 to 2 atoms): 18 to 54 s each on 8 vCPUs (AMD EPYC, AMD EPYC 9755).", "rev-vdW-DF2 single point in our DFT code, with a search for lower electronic states (112 atoms): 41 s on 16 vCPUs (AMD EPYC).", "RPBE single point in our DFT code, with a search for lower electronic states (112 atoms): 38 s on 16 vCPUs (Intel Xeon).", "HSE06-D3(BJ) single point in our DFT code, with a search for lower electronic states (112 atoms): 478 s on 16 vCPUs (Intel Xeon).", "ωB97M-V single point in our DFT code, with a search for lower electronic states (112 atoms): 1,329 s on 16 vCPUs (Intel Xeon).", "rev-vdW-DF2 single points on 2 structures in our DFT code, with a search for lower electronic states (113 atoms): 106 s on 16 vCPUs (AMD EPYC).", "RPBE single points on 2 structures in our DFT code, with a search for lower electronic states (113 atoms): 72 s on 16 vCPUs (AMD EPYC).", "HSE06-D3(BJ) single points on 2 structures in our DFT code, with a search for lower electronic states (113 atoms): 549 s on 16 vCPUs (AMD EPYC).", "ωB97M-V single points on 2 structures in our DFT code, with a search for lower electronic states (113 atoms): 3,005 s on 16 vCPUs (Intel Xeon 6975P-C).", "r²SCAN+rVV10 single points on 2 structures in our DFT code, with a search for lower electronic states (113 atoms): 829 s on 16 vCPUs (Intel Xeon).", "r²SCAN+rVV10 force constants by finite differences in our DFT code, 3 runs (111 to 113 atoms): 393 to 1,325 s each on 16 vCPUs (AMD EPYC, Intel Xeon).", "r²SCAN+rVV10 force constants by finite differences in our DFT code, 2 runs (1 to 2 atoms): 24 to 52 s each on 8 vCPUs (AMD EPYC, Intel Xeon).", "single points of a molecule or a capped cluster in HSE06-D3(BJ), ωB97M-V, r²SCAN+rVV10, in a triple-zeta basis, in our DFT code, 5 runs (1 to 15 atoms): 3 to 13 s each on 8 vCPUs (AMD EPYC, Intel Xeon).", "CCSD(T) of a molecule or a capped cluster in a triple-zeta basis, with MP2 in a quadruple-zeta one, in our DFT code, 5 runs (1 to 15 atoms): 2 to 299 s each on 8 vCPUs (AMD EPYC, Intel Xeon)."]}